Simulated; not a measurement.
{"material": "amorphous SiO₂/largely crystalline HfO₂ with an oxide layer of 75% Al and 25% Li", "family": "dipole layers between amorphous silica and largely crystalline hafnia", "design": {"dopant": "Al", "codopant": "Li", "share": 25}, "added_cations_1e14_per_cm2": {"Al": 5.44, "Li": 1.81}, "method": "Learned potentials made this structure. NEP89 quenched the two films, and PET-MAD relaxed them, and then, with every mass set to 25 u, melted the middle of the stack at 5000 K, held it at 3200 K for 4.5 ps, cooled it to 1400 K in 9 ps and then to 100 K, and relaxed it. r²SCAN at 500 eV (PAW, Γ point, dipole correction) then relaxed it for up to 12 steps, towards 0.12 eV/Å. Atoms tagged 0 stayed where the potentials put them, and those tagged 2 moved as one body. The undoped stacks' and crystalline oxides' values were calculated beforehand in the DFT code, with the same PAW files. A threshold shift is the vacuum step of a blank, which is the same stack with a layer of HfO₂, less this stack's.", "check_against_measurements": "This method missed its check: for six elements, differences between mean shifts were 0.32 V off, where 0.25 was allowed and predicting no change gives 0.44. That supports a large change's direction, and not its size. The other quantities are unchecked. Measured with Al alone, in other stacks: +40 mV for each 10¹⁴/cm² (Suarez-Segovia et al., IEEE Electron Device Letters), and +0.12 V for 0.56 nm of its oxide (Zheng et al., IEEE Transactions on Electron Devices, 2022). No measured shift was compared for Li.", "limits": "There is no silicon channel, gate metal or fixed charge, and the layer was put at the interface by hand. The potentials have no explicit long-range electrostatics. PET-MAD's energies favour large dipoles more than r²SCAN's do, so it probably exaggerates differences between layers. The slab's free faces can set its gap. The melt's height is fixed by an assumed volume for each oxide, which the added thickness mostly repeats.", "note": "This is one small glass. Its step scatters from glass to glass by 0.6 to 1.2 V, depending on the layer, so only the mean of many is a prediction. A state's shares are as the DFT code divides it among the atoms, and another division would give other shares.", "zero_of_the_shifts": "The blank only adds HfO₂ to HfO₂, which should shift nothing, yet its vacuum step lies 0.26 ± 0.05 V from that of the stack with no layer, for an unknown cause. So the zero of these shifts is unsure by about that much, and those from the blank were mostly more negative than the measured ones.", "threshold_shift_of_all_cells_V": {"mean": -0.305, "standard_error": 0.081, "cells": 128, "mean_from_the_stack_with_no_layer": -0.041}, "r2SCAN": {"vacuum_step_hafnia_less_silica_eV": -1.538, "slab_gap_eV": 4.337, "highest_filled_state_shares": {"Si": 0.03, "O": 0.95, "Hf": 0.0, "Al": 0.02, "Li": 0.0}, "lowest_empty_state_shares": {"Si": 0.0, "O": 0.4, "Hf": 0.6, "Al": 0.0, "Li": 0.0}, "threshold_shift_V": 0.298, "largest_force_left_eV_per_angstrom": 0.065, "dopants": {"Al": {"effective_coordination_number": 3.94, "oxygen_bond_angstrom": 1.789, "share_of_its_oxygens_on_Si": 0.86, "share_of_its_oxygens_on_Hf": 0.23}, "Li": {"effective_coordination_number": 3.55, "oxygen_bond_angstrom": 2.157, "share_of_its_oxygens_on_Si": 0.88, "share_of_its_oxygens_on_Hf": 0.25}}, "Si_O_Si_bridges": 35, "oxygens_on_one_Si": 26, "O_O_bonds": 0}, "structure_from_the_learned_potentials": {"cell_angstrom": [10.5, 10.5, 28.0], "elements": "Si Si O O O O Si Si O Si Si Si O O Si O O O O O Si Si Si O Si Si O O Si Si O Si O O O O O Si Si O O O O O O O O O O O Si O Si O O O Si O O O Si O O O O O O O O Si Si O O O O O Hf Hf Hf O O O Hf O O O O O Hf O Hf O Hf O O O O Hf O O Hf O Hf Hf Hf O O Hf Hf O Hf O O O O O Hf O O O O O Hf Hf Hf O Hf O Hf O O O O O O Hf O O O O O Hf O Hf Al O O Al Al O Li Li O O O O Al O O O Al Al", "tags": "111011101000100000101010100111110001000011100110010010100101111001100101112111111212122221212121122212221112112222121112212121122211112222221121111111111111111111", "positions_angstrom": [[4.848, 0.149, 12.84], [8.069, 1.148, 9.079], [2.486, 5.834, 9.476], [2.651, 1.291, 7.073], [0.268, 5.435, 14.746], [9.784, 7.989, 14.323], [10.198, 6.78, 15.381], [8.625, 1.405, 5.964], [7.318, 8.488, 12.793], [2.862, 2.906, 7.004], [1.826, 6.92, 8.356], [10.411, 3.842, 5.914], [1.944, 4.031, 13.15], [6.499, 3.457, 7.237], [7.624, 4.631, 7.281], [4.256, 3.054, 6.082], [7.015, 5.874, 6.457], [8.949, 10.359, 5.541], [5.68, 10.09, 11.558], [7.37, 8.236, 5.415], [0.274, 0.596, 10.862], [3.783, 0.12, 7.111], [3.566, 4.572, 9.651], [3.461, 9.398, 6.08], [6.393, 8.576, 11.492], [7.291, 8.768, 8.622], [8.755, 1.414, 7.607], [9.141, 5.689, 18.499], [1.136, 0.92, 15.527], [6.838, 4.03, 9.804], [1.029, 1.815, 11.677], [7.468, 0.374, 14.656], [2.096, 7.242, 5.21], [6.136, 8.044, 7.732], [7.091, 1.838, 5.478], [6.83, 3.332, 13.594], [9.135, 4.276, 6.827], [0.604, 6.722, 5.698], [6.324, 7.329, 6.268], [3.176, 3.6, 8.462], [4.529, 4.707, 13.338], [0.033, 9.841, 11.839], [5.194, 7.483, 11.701], [7.843, 4.937, 8.845], [9.776, 2.42, 5.332], [7.229, 8.2, 10.141], [1.516, 8.34, 9.011], [1.421, 3.504, 6.497], [3.222, 7.095, 7.533], [7.126, 2.423, 9.575], [3.409, 7.758, 6.055], [8.639, 8.682, 7.662], [7.933, 4.214, 12.833], [4.869, 7.239, 5.546], [3.019, 9.149, 10.986], [10.0, 7.893, 5.433], [8.78, 8.806, 6.014], [1.377, 0.275, 9.68], [7.026, 10.352, 8.87], [7.272, 4.356, 11.319], [2.972, 5.318, 13.466], [2.75, 6.698, 12.709], [3.272, 3.794, 11.002], [5.224, 0.85, 6.886], [3.758, 9.966, 8.572], [8.654, 6.481, 15.896], [5.268, 4.674, 9.706], [0.204, 5.249, 5.077], [0.657, 6.54, 7.315], [2.458, 9.571, 9.563], [5.748, 2.313, 6.365], [9.319, 0.972, 10.125], [4.128, 4.752, 17.002], [5.843, 0.687, 17.316], [7.905, 2.471, 22.918], [7.198, 9.415, 15.442], [7.473, 7.296, 14.367], [5.078, 4.325, 18.784], [4.518, 7.954, 18.783], [8.519, 8.133, 18.035], [0.959, 2.398, 19.307], [2.655, 5.976, 22.911], [7.404, 6.162, 17.527], [10.346, 2.474, 22.86], [1.017, 2.512, 15.051], [7.907, 5.97, 22.912], [2.648, 9.475, 22.915], [10.3, 7.726, 20.904], [9.051, 7.723, 22.49], [0.53, 9.448, 19.145], [6.464, 9.471, 21.39], [3.745, 2.536, 18.311], [9.052, 0.72, 22.492], [1.114, 6.055, 19.153], [7.577, 4.218, 21.101], [6.052, 7.75, 17.452], [8.317, 0.461, 18.333], [3.798, 0.722, 22.49], [5.05, 0.721, 20.906], [7.58, 0.718, 21.104], [2.931, 2.919, 16.522], [5.051, 7.72, 20.903], [3.798, 7.724, 22.487], [3.801, 4.223, 22.492], [10.258, 0.826, 18.707], [6.335, 5.884, 19.28], [0.579, 7.162, 16.738], [1.215, 5.976, 21.384], [7.117, 9.515, 17.539], [3.721, 6.048, 19.003], [6.465, 5.97, 21.389], [7.578, 7.722, 21.102], [5.05, 4.221, 20.907], [10.302, 0.722, 20.904], [6.066, 9.514, 19.306], [10.347, 5.975, 22.857], [2.5, 6.09, 17.323], [7.707, 1.576, 15.703], [2.706, 0.953, 16.076], [2.328, 7.726, 21.096], [2.33, 0.725, 21.099], [6.077, 6.193, 15.343], [6.464, 2.468, 21.39], [7.385, 2.24, 17.526], [1.212, 9.475, 21.385], [6.174, 2.493, 19.271], [4.637, 0.753, 18.892], [10.342, 9.475, 22.86], [1.215, 2.474, 21.387], [2.653, 2.475, 22.916], [1.472, 4.184, 17.263], [9.196, 2.834, 18.147], [6.686, 4.204, 17.352], [0.222, 0.691, 16.825], [5.089, 9.471, 22.858], [9.052, 4.219, 22.488], [5.095, 2.471, 22.864], [5.097, 5.975, 22.863], [7.9, 9.471, 22.923], [2.329, 4.224, 21.101], [4.536, 3.116, 15.258], [0.043, 4.181, 18.737], [10.301, 4.22, 20.902], [10.283, 7.612, 18.711], [10.121, 9.64, 13.512], [3.016, 5.566, 15.096], [8.739, 0.189, 13.743], [2.482, 2.661, 11.999], [0.33, 3.842, 14.021], [0.988, 10.245, 14.466], [5.6, 5.582, 11.831], [3.164, 9.405, 15.505], [3.344, 7.817, 17.063], [9.411, 3.636, 13.055], [3.511, 9.682, 18.928], [7.862, 5.781, 13.248], [3.617, 8.13, 12.217], [3.99, 9.434, 13.478], [4.053, 1.671, 12.672], [5.967, 0.813, 13.905], [5.251, 2.702, 13.714], [4.791, 4.994, 15.284]]}, "structure_after_r2SCAN": {"cell_angstrom": [10.5, 10.5, 28.0], "elements": "Si Si O O O O Si Si O Si Si Si O O Si O O O O O Si Si Si O Si Si O O Si Si O Si O O O O O Si Si O O O O O O O O O O O Si O Si O O O Si O O O Si O O O O O O O O Si Si O O O O O Hf Hf Hf O O O Hf O O O O O Hf O Hf O Hf O O O O Hf O O Hf O Hf Hf Hf O O Hf Hf O Hf O O O O O Hf O O O O O Hf Hf Hf O Hf O Hf O O O O O O Hf O O O O O Hf O Hf Al O O Al Al O Li Li O O O O Al O O O Al Al", "tags": "111011101000100000101010100111110001000011100110010010100101111001100101112111111212122221212121122212221112112222121112212121122211112222221121111111111111111111", "positions_angstrom": [[4.723, 0.198, 12.838], [8.05, 1.158, 9.07], [2.47, 5.839, 9.47], [2.651, 1.291, 7.073], [0.102, 5.553, 14.758], [9.624, 8.094, 14.325], [10.003, 6.89, 15.386], [8.625, 1.405, 5.964], [7.233, 8.562, 12.784], [2.862, 2.906, 7.004], [1.826, 6.92, 8.356], [10.411, 3.842, 5.914], [1.804, 4.098, 13.13], [6.499, 3.457, 7.237], [7.624, 4.631, 7.281], [4.256, 3.054, 6.082], [7.015, 5.874, 6.457], [8.949, 10.359, 5.541], [5.575, 10.137, 11.563], [7.37, 8.236, 5.415], [0.229, 0.608, 10.856], [3.783, 0.12, 7.111], [3.543, 4.576, 9.653], [3.461, 9.398, 6.08], [6.299, 8.624, 11.487], [7.291, 8.768, 8.622], [8.755, 1.414, 7.607], [8.893, 5.85, 18.531], [0.952, 1.032, 15.554], [6.82, 4.042, 9.801], [0.957, 1.843, 11.66], [7.316, 0.452, 14.658], [2.096, 7.242, 5.21], [6.136, 8.044, 7.732], [7.091, 1.838, 5.478], [6.684, 3.366, 13.568], [9.135, 4.276, 6.827], [0.604, 6.722, 5.698], [6.324, 7.329, 6.268], [3.176, 3.6, 8.462], [4.388, 4.773, 13.349], [-0.054, 9.877, 11.852], [5.11, 7.522, 11.725], [7.843, 4.937, 8.845], [9.776, 2.42, 5.332], [7.156, 8.221, 10.151], [1.512, 8.352, 8.986], [1.421, 3.504, 6.497], [3.222, 7.095, 7.533], [7.107, 2.433, 9.566], [3.409, 7.758, 6.055], [8.639, 8.682, 7.662], [7.803, 4.266, 12.855], [4.869, 7.239, 5.546], [2.974, 9.191, 10.978], [10.0, 7.893, 5.433], [8.78, 8.806, 6.014], [1.337, 0.28, 9.677], [7.026, 10.352, 8.87], [7.238, 4.388, 11.311], [2.835, 5.38, 13.445], [2.619, 6.759, 12.688], [3.215, 3.814, 11.006], [5.224, 0.85, 6.886], [3.758, 9.966, 8.572], [8.458, 6.586, 15.899], [5.244, 4.676, 9.717], [0.204, 5.249, 5.077], [0.657, 6.54, 7.315], [2.434, 9.591, 9.546], [5.748, 2.313, 6.365], [9.288, 0.99, 10.116], [3.912, 4.879, 17.001], [5.604, 0.823, 17.301], [7.608, 2.631, 22.919], [7.029, 9.505, 15.443], [7.287, 7.374, 14.364], [4.839, 4.46, 18.782], [4.286, 8.091, 18.77], [8.291, 8.281, 18.01], [0.689, 2.556, 19.316], [2.358, 6.136, 22.912], [7.175, 6.314, 17.542], [10.049, 2.634, 22.861], [0.856, 2.636, 15.09], [7.61, 6.13, 22.914], [2.351, 9.635, 22.916], [10.003, 7.887, 20.905], [8.754, 7.883, 22.491], [0.272, 9.606, 19.162], [6.167, 9.631, 21.391], [3.495, 2.682, 18.318], [8.755, 0.88, 22.493], [0.86, 6.206, 19.16], [7.28, 4.378, 21.102], [5.819, 7.905, 17.442], [8.063, 0.62, 18.36], [3.501, 0.882, 22.492], [4.753, 0.881, 20.907], [7.283, 0.879, 21.105], [2.715, 3.062, 16.51], [4.754, 7.88, 20.904], [3.501, 7.884, 22.488], [3.504, 4.383, 22.493], [10.001, 0.981, 18.706], [6.065, 6.052, 19.276], [0.359, 7.289, 16.748], [0.918, 6.136, 21.385], [6.884, 9.662, 17.534], [3.467, 6.184, 18.992], [6.168, 6.13, 21.39], [7.282, 7.882, 21.103], [4.753, 4.381, 20.908], [10.005, 0.882, 20.906], [5.817, 9.665, 19.3], [10.05, 6.135, 22.858], [2.271, 6.224, 17.323], [7.52, 1.648, 15.723], [2.512, 1.072, 16.117], [2.031, 7.886, 21.097], [2.033, 0.885, 21.1], [5.87, 6.309, 15.347], [6.167, 2.628, 21.392], [7.148, 2.379, 17.514], [0.915, 9.636, 21.386], [5.922, 2.634, 19.266], [4.388, 0.894, 18.876], [10.046, 9.636, 22.861], [0.918, 2.634, 21.388], [2.356, 2.635, 22.917], [1.252, 4.327, 17.271], [8.967, 2.99, 18.094], [6.458, 4.351, 17.365], [0.008, 0.821, 16.836], [4.792, 9.631, 22.859], [8.755, 4.38, 22.489], [4.798, 2.631, 22.865], [4.8, 6.135, 22.864], [7.603, 9.631, 22.924], [2.032, 4.384, 21.102], [4.382, 3.196, 15.287], [-0.201, 4.331, 18.726], [10.004, 4.38, 20.903], [10.043, 7.766, 18.709], [9.964, 9.73, 13.513], [2.829, 5.614, 15.075], [8.586, 0.286, 13.738], [2.38, 2.715, 12.004], [0.203, 3.962, 14.038], [0.808, 10.366, 14.486], [5.521, 5.61, 11.824], [2.97, 9.496, 15.563], [3.113, 7.95, 17.046], [9.285, 3.714, 13.094], [3.275, 9.818, 18.912], [7.67, 5.829, 13.276], [3.523, 8.172, 12.224], [3.878, 9.477, 13.486], [3.918, 1.72, 12.693], [5.823, 0.874, 13.909], [5.104, 2.761, 13.745], [4.613, 5.079, 15.296]]}, "run_times": ["melt and quench of 2 cells with the learned potential PET-MAD, 64 runs (162 atoms): 2,732 to 5,122 s each on 4 vCPUs (AMD EPYC, Intel Xeon).", "r²SCAN relaxation, 128 runs (162 atoms): 128 to 1,038 s each on 16 vCPUs (AMD EPYC, Intel Xeon).", "HSE06 single point, 4 runs (162 atoms): 562 to 957 s each on 16 vCPUs (AMD EPYC, Intel Xeon)."]}